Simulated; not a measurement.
{"formula": "Ba2MgOsO6", "space_group": "Fm-3m", "property": "magnetic ground state among collinear orders", "method": {"name": "r²SCAN", "program": "dft", "known_error": "On oxides and halides that come out as metals without a U in our tests, it told rightly whether a magnet has a net moment or is an antiferromagnet in 25 of 44, and gave moments to 32 of 38 that have no magnetic order. Its competing phases and elements may have used any of our builds. Put on one zero, their energies agreed within 0.13 meV per atom in nine of ten, but about one magnetic run in fifty ended in another state."}, "notes": ["The moments are spins alone, and a site's is that within a sphere whose radius is about 0.4 of its atom's shortest bond. That holds only a third to three quarters of a 4d or 5d ion's spin.", "The values with spin–orbit coupling rest on a further run, with no atom moved and the spins started along c. All the others leave it out.", "The polarisation is averaged over about 0.1 eV.", "Without a U, r²SCAN can turn an insulating oxide or halide with moments into a metal.", "The magnetic orders were compared without spin–orbit coupling, which is strong on Os, and can change which is lowest.", "r²SCAN can give a metal moments that are too large, or that the real one lacks, and can choose the wrong order."], "caution": "Some of these results are doubtful; see the notes after them.", "structure": {"cell": {"a": 8.076}, "sites": [["Ba", "8c", 0.25, 0.25, 0.25], ["Mg", "4a", 0, 0, 0], ["Os", "4b", 0.5, 0.5, 0.5], ["O", "24e", 0.2608, 0, 0]], "relaxed_in": "r²SCAN", "starting_structure": "a calculated one from the Materials Project"}, "values": {"magnetic_order": "ferromagnetic", "kind_of_order_is_decided_in_this_method": true, "net_moment_μB_per_formula_unit": 2.0, "magnetisation_T": 0.18, "site_moments_μB": {"Os": 0.89, "O": 0.08}, "spin_polarisation_at_fermi_level_percent": 100, "whole_band_gap_of_the_insulating_spin_eV": 1.86, "with_spin_orbit": {"sizes_of_spin_moments_μB": {"Os": 0.85}, "net_spin_moment_μB_per_formula_unit": 1.92}, "without_it_on_the_same_k_points": {"sizes_of_spin_moments_μB": {"Os": 0.9}, "net_spin_moment_μB_per_formula_unit": 2.0}, "list_of_orders": [{"order": "parallel spins", "energy_meV_per_magnetic_atom": 0}, {"order": "spins opposed in 1/4 of the Os–Os pairs at 5.71 Å", "energy_meV_per_magnetic_atom": 10.8}, {"order": "spins opposed in half of the Os–Os pairs at 5.71 Å", "energy_meV_per_magnetic_atom": 17.7}, {"order": "spins opposed in 2/3 of the Os–Os pairs at 5.71 Å", "energy_meV_per_magnetic_atom": 33}]}, "ground_state": {"method": "r²SCAN", "program": "dft", "energy_above_hull_meV_per_atom": 0}, "notes_on_the_results": {"notes": ["By their coarse meshes of k-points, the list's energies can be several meV off.", "This is the lowest state found from nine collinear starts. The list's distances and energies, per Os, are from rougher runs with fewer k-points, on the structure relaxed from parallel spins. With the two compared states relaxed and with the full k-points, the best other state of short period (spins opposed in half of the pairs at 5.71 Å) lies 18.0 meV per Os higher. An order that turns over less often, as with two layers up and two down, or unevenly, as with one spin in four, lies closer to parallel spins, at +8.6 meV per Os with the full k-points, but isn't counted as the best other state. The list leaves out the state without moments, which lies at +324.", "The Os ions lie on a symmetry axis and, by a rough count from the net moment, may have their d level partly filled. Uniform strains that split it led to no clearly lower state, but no run started from a Jahn–Teller distortion that alternates from ion to ion. So r²SCAN could have missed a gap that needs such a distortion, or an order of the orbitals or charges.", "It is a half-metal, with its gap in the minority spin."]}}